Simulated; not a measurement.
{"formula": "GdRh", "space_group": "Pm-3m", "property": "relaxed structure and ground state", "method": {"name": "PBE0", "program": "dft", "in_general": "The crystal is relaxed with density functional theory in a plane-wave PAW code, using PBE0, a hybrid functional with a quarter of exact exchange, with spin. DFT starts from a learned potential's guess (PET-MAD or PET-OMat) where that lies near the starting structure, and from the starting structure too where the guess goes far. A few collinear magnetic orders are tried wherever a moment survives, and the relaxation keeps the starting symmetry unless such an order lowers it. All this is at 0 K, for perfectly ordered crystals, without zero-point energy, spin–orbit coupling, a Hubbard U or long-range dispersion forces. Here r²SCAN relaxes each crystal first and searches its magnetic orders. PBE0 then relaxes it again on a coarser k-mesh, and its energy is corrected to the usual mesh by the change that r²SCAN shows between the two. In HSE06, where we tested it, that leaves an error of about 2 meV per atom in an insulator, and up to 20 in a metal. Where both functionals give a crystal no moments and a gap of over 0.15 eV, and r²SCAN shows that the coarser mesh displaces its structure, that is corrected in the same way.", "caveats": ["In a magnetic alloy or element, PBE0 has several states of the d orbitals, and one of lower symmetry may lie below this one. In our tests in HSE06 one did in four of eight such metals, by 0.04 to 0.21 eV per atom."]}, "notes": ["In a magnetic alloy or element, PBE0 has several states of the d orbitals, and one of lower symmetry may lie below this one. In our tests in HSE06 one did in four of eight such metals, by 0.04 to 0.21 eV per atom.", "PBE0 began from r²SCAN's result, and ran on a coarser k-mesh. Its energy is corrected to the usual mesh by the change that r²SCAN shows between the two, which in a metal leaves it uncertain by 5 to 20 meV per atom."], "values": {"volume_Å3_per_atom": 20.73, "density_g_per_cm3": 10.42, "formation_energy_eV_per_atom": -0.918, "band_gap_eV": 0.0, "magnetic_order": "ferrimagnetic", "net_spin_moment_μB_per_formula_unit": 6.88, "largest_atomic_spin_moment_μB": 7.14}, "structure": {"cell": {"a": 3.461}, "sites": [["Gd", "1a", 0, 0, 0], ["Rh", "1b", 0.5, 0.5, 0.5]], "relaxed_in": "PBE0", "starting_structure": "a measured one from the Crystallography Open Database", "before_relaxation": {"space_group": "Pm-3m", "cell": {"a": 3.435}, "sites": [["Gd", "1a", 0, 0, 0], ["Rh", "1b", 0.5, 0.5, 0.5]]}}, "measured": ["Measured at an unlisted temperature: a = 3.435 Å (Zeitschrift für Metallkunde 64, 197, 1973; COD 1523669). The relaxed volume is 2.3% larger."], "notes_on_the_results": {"notes": ["Relaxed GdRh: space group Pm-3m, 2 atoms in the primitive cell, 20.73 Å³ per atom, 10.42 g/cm³", "Neighbours: Gd has 8 Rh at 3.00 Å and 6 Gd at 3.46 Å. Rh has 8 Gd at 3.00 Å and 6 Rh at 3.46 Å.", "Formation energy: −0.918 eV per atom, from ferromagnetic hcp Gd (space group P6_3/mmc) and fcc Rh (space group Fm-3m).", "Magnetism: ferrimagnetic, with a net moment of 6.88 μB per formula unit (μ₀M = 1.933 T). Spins are opposed in all of the Gd–Rh pairs at 3.00 Å and in none of the Gd–Gd pairs at 3.46 Å. The moments within atomic spheres, whose radii are about 0.4 of each atom's shortest bond and so grow with it, are Gd 7.14, Rh −0.55 μB. This order is the lowest that a search in r²SCAN found from ten collinear starts. In r²SCAN itself, the best order with opposed spins lies 12.2 meV per Gd above parallel spins.", "r²SCAN had relaxed the crystal to 20.48 Å³ per atom.", "Band gap (PBE0): none, so it is a metal."]}, "run_times": {"this_calculation": ["r²SCAN single point, 14 runs (spin-polarised): from 3 s (2 atoms, 256 k-points) to 83 s (8 atoms, 432 k-points, light settings) on 4 vCPUs (AMD EPYC), summing to 6.4 min.", "r²SCAN single point (8 atoms, 432 k-points, spin-polarised, light settings): 44 s on 16 vCPUs (Intel Xeon).", "r²SCAN relaxation, 2 runs (2 atoms, spin-polarised): 17 s (2,000 k-points, 4 steps) and 22 s (5,324 k-points, 2 steps) on 4 vCPUs (AMD EPYC).", "r²SCAN relaxation (4 atoms, 2,662 k-points, spin-polarised, 6 steps): 56 s on 16 vCPUs (AMD EPYC).", "PBE0 single point, 4 runs (spin-polarised): from 1.9 min to 3.2 min (both of those: 2 atoms, 1,024 k-points) on 16 vCPUs, summing to 12 min.", "PBEsol+U single point, 4 runs (spin-polarised): from 2 s (2 atoms, 54 k-points) to 3 s (4 atoms, 45 k-points) on 4 vCPUs (AMD EPYC), summing to 9 s.", "PBEsol+U search for the lowest filling of the orbitals, 2 runs (spin-polarised, light settings): 1 s (2 atoms, 54 k-points) and 2 s (4 atoms, 45 k-points) on 4 vCPUs (AMD EPYC).", "PBE0 relaxation (2 atoms, 1,024 k-points, spin-polarised, 4 steps): 3.2 min on 16 vCPUs (AMD EPYC).", "Together these used 4.9 vCPU-hours."]}}